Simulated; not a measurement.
{"formula": "Na3Li2PuO6", "space_group": "C2/m", "property": "magnetic ordering temperature, exchange couplings and magnons", "method": {"name": "r²SCAN+U (U = 1 eV on Pu) fit to collinear orders' energies, with a classical Monte Carlo", "program": "The DFT code and UppASD 6.0.2", "known_error": "Our tests had too few crystals with such spins to give its error."}, "notes": ["These values belong to the calculated collinear order, which may well not be the real one, and another order would have others.", "The couplings are from the energies of collinear orders, with the relaxed crystal held. 10 runs were made, in cells of up to 24 atoms. The k-meshes have 40 to 48 points.", "The Curie–Weiss temperature is much rougher than an ordering temperature, and can have the wrong sign where couplings compete.", "With the same couplings, quantum spins S would have mean-field and Curie–Weiss temperatures (S + 1)/S times as large as these classical ones.", "With a U the couplings and magnons may still be too strong. Classical spins order too low, which can hide that in the temperature.", "The remaining notes are on the crystal's structure and ground state.", "With spin–orbit coupling a gap in r²SCAN+U is usually too narrow, so it needn't be nearer the real one than the gap without.", "r²SCAN+U can choose the wrong magnetic order, or give one to a crystal that really has none."], "caution": "Some of these results are doubtful; see the notes after them.", "values": {"curie_temperature_K": null}, "structure": {"cell": {"a": 5.391, "b": 9.381, "c": 5.622, "beta": 108.26}, "sites": [["Na", "2a", 0, 0, 0], ["Na", "4g", 0, 0.3206, 0], ["Li", "4h", 0, 0.168, 0.5], ["Pu", "2d", 0, 0.5, 0.5], ["O", "4i", 0.2673, 0, 0.7128], ["O", "8j", 0.2258, 0.3461, 0.7123]], "relaxed_in": "r²SCAN+U (U = 1 eV on Pu)", "starting_structure": "a calculated one from the Alexandria database"}, "ground_state": {"method": "r²SCAN+U", "program": "dft", "energy_above_hull_meV_per_atom": 8, "magnetic_order": "ferromagnetic", "kind_of_order_is_decided_in_this_method": false}, "notes_on_the_results": {"notes": ["Because of the f moments of Pu, none of the figures below is given as a value.", "They are fitted to E = −Σ J e·e over pairs of unit vectors, so a positive J favours parallel spins. There are 5 couplings, out to 7.2 Å, which take in those of longer bonds. They have as many terms as there are energies, so nothing tests the fit. The spins are Pu 1.0 μB, as their shares of the net moment when all are parallel. Spin–orbit coupling is left out, and the functional describes the f moments of Pu badly, so what follows may be far from the truth.", "The chief couplings in meV, each with the first atom's number of such neighbours: Pu–Pu +0.14 (2 at 5.39 Å), +0.17 (4 at 5.41 Å), +0.08 (2 at 5.62 Å), −0.06 (2 at 6.46 Å), −0.02 (4 at 7.17 Å).", "All of one atom's couplings add up to: Pu +0.91 meV.", "Cooled in UppASD, the model ends in another collinear order, 0.04 meV per spin below this order. That gain is 7.9% of the cooled state's energy. In that state the Pu–Pu pairs at 5.62 Å that are parallel in this order have a mean cosine of −1.00, and the Pu–Pu pairs at 6.46 Å that are parallel in this order have a mean cosine of −1.00.", "In a classical Monte Carlo (UppASD) the cooled state orders at 2.6 K, against 3.8 K in mean field. That state isn't the collinear order that was calculated. In one direction the order has next to no stiffness, so the Monte Carlo's figure depends much on the shape of the sample that was simulated, and isn't given as a value. The Curie–Weiss temperature is +3.5 K for these classical spins.", "The remaining notes are on the crystal's structure and ground state.", "The ground state's moments on plutonium are the spins alone, without the orbital moments that spin–orbit coupling brings. The real moments on plutonium, and their order, may be quite different, or they may vanish.", "The magnetic order is undecided, since the lowest states are too close to rank with confidence.", "The gap depends on the order: in r²SCAN+U and on the same k-points, another state, with opposed spins and no net moment, has a gap that is 0.05 eV wider."]}, "run_times": {"this_property": ["r²SCAN+U single point, 6 runs (24 atoms, 40 k-points, spin-polarised): 32 to 51 s each on 4 vCPUs, summing to 4.1 min.", "r²SCAN+U single point, 4 runs (24 atoms, spin-polarised): from 20 s to 28 s (both of those: 40 k-points) on 16 vCPUs (Intel Xeon), summing to 96 s.", "UppASD, classical Heisenberg Monte Carlo temperature scan with the model's ground state (1 spin and 7 couplings per cell, supercells of some thousands of spins): 29 s on 16 vCPUs (AMD EPYC).", "Together these used 50 vCPU-minutes."]}}